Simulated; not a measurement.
{"material": "A free film of tetragonal (P4₂/nmc) ZrO2 with (112) faces, 8 layers of cations thick, at its crystal's own lattice, with 1 × (O added as a peroxide) on each face of the cell", "series": ["A free film of tetragonal (P4₂/nmc) ZrO2 with (112) faces, 8 layers of cations thick, at its crystal's own lattice, with both faces ended alike. What changes is the ending.", "A free film of a compound in the phase tetragonal (P4₂/nmc) with (112) faces, 8 layers of cations thick, at its crystal's own lattice, with 1 × (O added as a peroxide) on each face of the cell. What changes is the compound.", "A free film of ZrO2 with faces that come from the fluorite cube's {110}, 8 layers of cations thick, at its crystal's own lattice, with 1 × (O added as a peroxide) on each face of the cell. What changes is the phase and its face.", "A free film of tetragonal (P4₂/nmc) ZrO2 with (112) faces, 8 layers of cations thick, at its crystal's own lattice, with n × (O added as a peroxide) on each face of the cell. What changes is the number n."], "method": "Plane-wave PAW DFT in VASP 6.6.1, with static nuclei and a 600 eV cutoff, on a neutral periodic film of Zr16O34 with 14 Å of vacuum and a dipole correction. It was cut from the crystal's r²SCAN+rVV10 structure (indexed on a cell of 3.595, 3.595 and 5.204 Å at 90.0°, 90.0° and 90.0°), with a face of 5.084 × 7.275 Å at 90.0°. Energies are on a 2×1 k-mesh that is shifted off Γ. Levels are on a 2×2 one with Γ, which can miss a band's edge, and so are HSE06's energies, as differences from r²SCAN+rVV10's. One-shot HSE06 is HSE06's energy and levels on r²SCAN+rVV10's orbitals, without self-consistency. There is no vibrational energy, substrate or electrode. The learned potential PET-MAD, with an electrostatic term of ours, relaxed 369 arrangements of a face on 1 cut of the crystal, with the inside held, and then 40 whole films. It also relaxed 2 starts made from the forms that like films take at another thickness or strain, in a smaller cell or in a like compound. With steps from PET-MAD, r²SCAN+rVV10 relaxed 4 structures, and this is the lowest that keeps the phase. The others ended +0.10, +0.10 and +0.20 eV from it. No larger cell was searched, and no other phase unless this film or a like one fell into it. Every atom was free, with no symmetry. The other functionals' values are single points on that structure and on its crystal's. By our own marks, a film keeps its phase if at most a twentieth of its middle layers' bonds break, as few are new, and as vectors they lie within 0.3 Å of the crystal's on average, and keep 40% of the differences between their lengths. A bond that moves by over 1.2 Å counts as broken.", "known_errors": ["We have no measured energy for this sort of ending.", "The crystals' ionisation energies in HSE06, one-shot or self-consistent, against 9 from photoemission on oxides and GaN: 7% off on average (our mark is 10%), and 3 are too large in size; the changes between them are 71% off (mark 50%), and 24 of 27 go the right way. This missed our marks.", "A search with twice the effort, from another seed, found a lower form, by over 0.02 J/m², in 3 of 34 films with an ending or moved ions that keep their phase. The largest gain was 0.09 J/m², or 8% of their mean surface energy.", "The records give the forms so found, but a film with no such start may have missed as much.", "In PBEsol, Quantum ESPRESSO's energies for each area differ from VASP's by 1.1% on average, in 82 of our bare films.", "On average over the 319 of our bare ZrO2 films that had both, one-shot HSE06 differs from self-consistent HSE06 by 0.2% in the energy for each area, +0.05 eV (+0.6%) in the ionisation energy and +0.12 eV (+2.4%) in the gap."], "doubts": ["Some of these results are doubtful; see the notes after them."], "thickness_at_the_crystal's_density_nm": 1.45, "r²SCAN+rVV10_phase": "Of the 96 bonds that its middle has as cut, it has broken 2, and it has made 0 new. As vectors they lie 0.22 Å from the crystal's, and have 88% of the differences between their lengths. The coordination there is 6.8. So it keeps its phase.", "energies": {"about": "The film's energy over that of its crystal and the gases, for the area of its two faces, so it's their mean. The cell takes up 1 O2, as free molecules at 0 K.", "surface_energy_J_per_m2": {"r²SCAN+rVV10": 1.693, "r²SCAN": 1.496, "PBEsol": 1.344, "LDA": 1.466, "one-shot HSE06": 1.439, "HSE06": 1.435, "spread_as_percent_of_the_main_value": 21}, "the_compound's_usual_phase": "monoclinic (P2₁/c)", "the_film's_energy_over_that_phase's_crystal_and_the_gases_meV_per_cation": {"r²SCAN+rVV10": 549.3, "r²SCAN": 511.3, "PBEsol": 466.5, "LDA": 477.9, "one-shot HSE06": 511.9, "HSE06": 509.5}, "its_own_crystal's_part_of_that_meV_per_cation": {"r²SCAN+rVV10": 60.9, "r²SCAN": 79.8, "PBEsol": 78.7, "LDA": 54.7, "one-shot HSE06": 96.6, "HSE06": 95.3}, "coverage": "2.70 × (O added as a peroxide) per nm²", "energy_of_the_change_from_the_bare_film_eV": {"for": "each (O added as a peroxide)", "r²SCAN+rVV10": -0.498, "r²SCAN": -0.37, "PBEsol": -0.51, "LDA": -0.854, "one-shot HSE06": -0.216, "HSE06": -0.229, "methods_agree_on_the_sign": "yes"}}, "r²SCAN+rVV10_stress": {"about": "The film's stress beyond its crystal's, as the mean of its two faces. It's positive where a face would shrink, and x is along the cell's first axis.", "surface_stress_N_per_m": {"xx": -0.97, "yy": 5.82, "xy": -0.02}}, "levels_eV": {"the_top's_vacuum_over_the_bottom's": {"r²SCAN+rVV10": 0.0, "r²SCAN": 0.0, "PBEsol": 0.0, "LDA": 0.0, "HSE06": 0.0}, "about_the_edges": "Against the vacuum beside each face. The film's own edges are its last filled and first empty levels, wherever in the film they lie. The crystal's edges are those of the bulk, placed by the mean potential at the middle layers' cations, so they leave out surface states and confinement.", "the_film's_own_edges": {"r²SCAN+rVV10": {"top": {"ionisation_energy": 6.65, "electron_affinity": 2.88}, "bottom": {"ionisation_energy": 6.65, "electron_affinity": 2.87}, "gap": 3.78}, "one-shot HSE06": {"top": {"ionisation_energy": 7.52, "electron_affinity": 2.33}, "bottom": {"ionisation_energy": 7.52, "electron_affinity": 2.33}, "gap": 5.19}, "HSE06": {"top": {"ionisation_energy": 7.49, "electron_affinity": 2.4}, "bottom": {"ionisation_energy": 7.49, "electron_affinity": 2.4}, "gap": 5.09}}, "the_crystal's_edges": {"r²SCAN+rVV10": {"top": {"ionisation_energy": 7.46, "electron_affinity": 2.87}, "bottom": {"ionisation_energy": 7.46, "electron_affinity": 2.87}, "gap": 4.58}, "one-shot HSE06": {"top": {"ionisation_energy": 8.18, "electron_affinity": 2.38}, "bottom": {"ionisation_energy": 8.18, "electron_affinity": 2.38}, "gap": 5.8}, "HSE06": {"top": {"ionisation_energy": 8.17, "electron_affinity": 2.47}, "bottom": {"ionisation_energy": 8.17, "electron_affinity": 2.47}, "gap": 5.7}}, "change_in_the_crystal's_ionisation_energy_from_the_bare_film_as_the_faces'_mean": {"r²SCAN+rVV10": 0.37, "one-shot HSE06": 0.36, "HSE06": 0.38, "methods_agree_on_the_sign": "yes"}, "a_triplet's_energy_over_this_state_in_r²SCAN+rVV10": "about 3.5. "}, "r²SCAN+rVV10_structure": {"about": "Coordinations are Hoppe's effective ones, with their weighted bond lengths. An anion's charge is Bader's, with its hydrogens'. A face's anions are those down to 1.2 Å under its outer layer of cations.", "space_group_within_0.05_A": "P2_1", "its_cut_leaves_two_like_faces": true, "the_crystal": {"coordination": 6.7, "bond_A": 2.156, "bader_charge_e": 2.69, "anions": ["8 O on 4 cations at 2.23 Å, -1.34 e"]}, "layers_of_cations_from_the_top": {"coordination": [5.8, 6.7, 7.3, 6.4, 6.4, 7.3, 6.7, 5.8], "bond_A": [2.116, 2.154, 2.185, 2.144, 2.143, 2.185, 2.154, 2.116], "bader_charge_e": [2.62, 2.66, 2.7, 2.68, 2.68, 2.7, 2.66, 2.62]}, "spacings_between_them_A": [1.553, 1.933, 1.841, 1.77, 1.841, 1.934, 1.552], "their_changes_from_the_crystal's_percent": [-14.6, 6.3, 1.3, -2.6, 1.2, 6.4, -14.6], "each_face's_anions_and_any_foreign_ones_inside": {"top": ["1 O on 2 cations at 2.03 Å, -1.24 e", "2 O on 3 cations at 2.11 Å, -1.31 e", "2 O of a peroxide on 2 cations at 2.22 Å, -0.69 e"], "bottom": ["1 O on 2 cations at 2.03 Å, -1.25 e", "2 O on 3 cations at 2.11 Å, -1.31 e", "2 O of a peroxide on 2 cations at 2.22 Å, -0.69 e"]}, "cell_A": [[5.084, 0.0, 0.0], [0.0, 7.275, 0.0], [0.0, 0.0, 28.0]], "fractional_positions": {"O": "0.1463 0.5850 0.7493; 0.6414 0.9822 0.7469; 0.6415 0.1830 0.7458; 0.1317 0.0783 0.7212; 0.7017 0.5760 0.7175; 0.2458 0.3666 0.6687; 0.2340 0.7911 0.6643; 0.7356 0.8644 0.6594; 0.7488 0.2952 0.6569; 0.2943 0.0909 0.6094; 0.7974 0.5881 0.6032; 0.2859 0.5520 0.5901; 0.8221 0.0637 0.5819; 0.2783 0.8467 0.5396; 0.7718 0.3490 0.5371; 0.2657 0.2905 0.5284; 0.7759 0.7931 0.5267; 0.2762 0.5909 0.4732; 0.7660 0.0936 0.4715; 0.2722 0.0347 0.4629; 0.7784 0.5373 0.4604; 0.3221 0.3202 0.4180; 0.7860 0.8321 0.4098; 0.2973 0.7960 0.3967; 0.7942 0.2932 0.3905; 0.2491 0.0890 0.3430; 0.2356 0.5199 0.3406; 0.7341 0.5930 0.3357; 0.7460 0.0177 0.3312; 0.2018 0.8083 0.2824; 0.6320 0.3062 0.2788; 0.1418 0.2016 0.2542; 0.1416 0.4024 0.2530; 0.6467 0.7995 0.2507", "Zr": "0.9741 0.3558 0.7222; 0.9673 0.8087 0.7215; 0.4657 0.0830 0.6777; 0.5178 0.5806 0.6551; 0.0225 0.3153 0.5974; 0.0225 0.8320 0.5973; 0.5261 0.0720 0.5322; 0.5279 0.5690 0.5309; 0.0279 0.8148 0.4690; 0.0261 0.3119 0.4677; 0.5225 0.5521 0.4027; 0.5226 0.0686 0.4026; 0.0179 0.8032 0.3448; 0.9658 0.3013 0.3223; 0.4674 0.5759 0.2784; 0.4743 0.0287 0.2778"}}, "notes_on_the_results": {"doubts": ["The bare film that its change counts from is only metastable, 0.11 J/m² over one that has left the phase, in r²SCAN+rVV10."]}, "run_times": ["a crystal's r²SCAN+rVV10 relaxation in VASP, with steps from PET-MAD, 10 runs (12 to 24 atoms): 274 to 1,537 s each on 16 vCPUs (AMD EPYC, Intel Xeon).", "a search of the faces with the learned potential PET-MAD, 5 runs (48 to 50 atoms): 236 to 364 s each on 16 vCPUs (AMD EPYC, Intel Xeon).", "a film's r²SCAN+rVV10 relaxation in VASP, with steps from PET-MAD, 8 runs (48 to 50 atoms): 267 to 832 s each on 16 vCPUs (AMD EPYC, Intel Xeon).", "relaxations with the learned potential PET-MAD, 4 runs (48 to 50 atoms): 37 to 134 s each on 8 vCPUs (AMD EPYC, Intel Xeon).", "a film's single points in VASP, in r²SCAN+rVV10, r²SCAN, PBEsol and the LDA, with Bader's charges by critic2, 2 runs (48 to 50 atoms): 651 to 713 s each on 16 vCPUs (AMD EPYC).", "a film's r²SCAN+rVV10 single point in VASP, as a triplet (50 atoms): 1,906 s on 16 vCPUs (AMD EPYC).", "a film's one-shot HSE06 single point in VASP, after one in r²SCAN+rVV10, 2 runs (48 to 50 atoms): 678 to 776 s each on 16 vCPUs (AMD EPYC).", "a film's HSE06 single point in VASP, after one in r²SCAN+rVV10, 2 runs (48 to 50 atoms): 4,125 to 4,855 s each on 32 vCPUs (AMD EPYC, Intel Xeon).", "a crystal's single points in VASP, in r²SCAN+rVV10, r²SCAN, PBEsol and the LDA, with Bader's charges by critic2 (12 atoms): 152 s on 8 vCPUs (Intel Xeon).", "a crystal's one-shot HSE06 single point in VASP, after one in r²SCAN+rVV10, 3 runs (12 atoms): 183 to 213 s each on 8 vCPUs (AMD EPYC).", "a crystal's HSE06 single point in VASP, after one in r²SCAN+rVV10, 3 runs (12 atoms): 835 to 1,148 s each on 32 vCPUs (AMD EPYC).", "a crystal's single points in VASP, in r²SCAN+rVV10, r²SCAN, PBEsol and the LDA, with Bader's charges by critic2, 2 runs (12 atoms): 155 to 179 s each on 16 vCPUs (AMD EPYC).", "a crystal's r²SCAN+rVV10 relaxation in VASP, with steps from PET-MAD, 2 runs (12 atoms): 330 to 446 s each on 8 vCPUs (Intel Xeon).", "a molecule's r²SCAN+rVV10 relaxation in VASP, with steps from PET-MAD, and its single points in the other functionals (2 atoms): 832 s on 16 vCPUs (AMD EPYC)."]}